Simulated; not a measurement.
{"title": "Selective deposition: RuO₄ [ruthenium tetroxide] on a layer of the inhibitor Si(nBu)(OH)₃ [butyltrihydroxysilane] on amorphous Si₃N₄ with 4.3 NH₂ and 4.3 NH per nm²", "layer": {"each_molecule_binds_by": "Si(nBu)(OH)₃ + NH₂* → SiC₄H₁₁O₃* + NH₃", "molecules_in_the_full_cell": 4, "molecules_per_nm2": 3.4, "note": "The layer is taken as given here, whether or not it would form and last at a process's temperature."}, "notation": "A star marks what is bound to the surface, and an inhibitor's group is written as its formula in square brackets.", "series": [{"series": "Selective deposition: RuO₄ [ruthenium tetroxide] on a layer of Si(nBu)(OH)₃ [butyltrihydroxysilane] on each surface", "what_changes": "the surface"}, {"series": "Selective deposition: each precursor on a layer of Si(nBu)(OH)₃ [butyltrihydroxysilane] on amorphous Si₃N₄ with 4.3 NH₂ and 4.3 NH per nm²", "what_changes": "the precursor"}, {"series": "Selective deposition: RuO₄ [ruthenium tetroxide] on a layer of each inhibitor on amorphous Si₃N₄ with 4.3 NH₂ and 4.3 NH per nm²", "what_changes": "the inhibitor"}], "method": {"slab": "The slab was cut from a glass that learned NEP potentials quenched from the melt, and that r²SCAN+rVV10 relaxed to zero stress. Its lower part is held, and the cut bonds there are capped with H. The learned PET-MAD-S 1.6 annealed both the glass and the slab's top, and r²SCAN+rVV10 then chose among several forms. Learned potentials proposed the layer's packing. For this record DFT relaxed all but the 39 held atoms of the slab's 169 (Si₃₅C₁₆H₆₄N₄₂O₁₂), in a periodic cell of 10.73 by 10.87 Å at 87° (1.16 nm²) that is 27.5 Å high. Those atoms and that height are the full layer's.", "dft": "Plane-wave PAW DFT, with a cutoff of 540 eV (around which the plane waves fade out), the Γ point alone, Gaussian smearing of 0.01 eV and a dipole correction. Each gas is one molecule in a box, at the same cutoff. Structures were converged on r²SCAN+rVV10's own forces, to 0.05 eV/Å, or at worst 0.1, unless a doubt says otherwise, by our optimiser, in which a learned potential only chooses the next point. Each energy is then a single point with a search for lower electronic states, magnetic ones included. The values in HSE06-D3(BJ), optB88-vdW and rev-vdW-DF2 are such single points on r²SCAN+rVV10's structures, and not those methods' own minima or saddles.", "search": "The structures were proposed by the potential PET-MAD (PET-MAD-S 1.6, learned from r²SCAN without spin), with D3(BJ) added. For binding, the whole precursor was dropped on the layer from up to 32 starts, and the lowest were briefly annealed with the layer. A reaction's own start counts as bound too, unless the potential's way in to it has a hump that would hinder it. A lower start behind such a hump is noted, or listed as a reaction if it binds by over 1.8 eV. Each search's energies count from the lowest, in DFT, of a few forms of the layer alone, among them any lower one that it had itself made. These reactions were searched, unless a note says otherwise: the sort that is fastest on the clean face and up to two others, at the roomiest places that the layer leaves, and the likeliest of a few sorts of attack on the inhibitor. For each, the precursor was lowered into the layer from up to 32 starts, held with its bonds half made, and annealed. The lowest structures were climbed to saddles, or scanned along those bonds. Where the top was low, the precursor was also drawn back out by stages, to look for a higher point on its way in. DFT then converged the best path's top and its products, but didn't follow the path between them. A saddle has a negative curvature in DFT along the reacting bonds, and may have soft unstable motions besides. Where none was reached, the top is a structure that springs held, without the springs' energy, which can lie above or below the true saddle. Where the way in has a top too, the values are for the one whose free energy at 500 K is estimated to be higher, and each rate takes whichever is higher by its own method and temperature. A second learned potential also annealed some of the best structures, and its structure is used where DFT found that clearly lower. A lower pose or path, or another reaction altogether, may exist.", "states": "All of these are r²SCAN+rVV10's, unless a key names another method. An atom's number is its place in the cell, and a bonded neighbour is any atom within about 1.3 times the sum of the covalent radii, which at a saddle can be a mere contact. Energies count from the surface before the step, with any arriving gas far away. Atoms' moments are Hirshfeld's. A slab's gap and edges are those of the whole thin slab at its k-points, surface states and underside included, so they aren't the material's own. The dipole is the whole cell's, and is positive where its positive end is on top. The room above a site is the mean distance to the inhibitors' nearest heavy atom from points 1.5, 3 and 4.5 Å above it, each counted up to 6 Å. Positions are those of the precursor and the atoms that hold it, with the vacuum along +z.", "rates": "Rates are by transition-state theory, from each named method's energies on r²SCAN+rVV10's structures, with a value for each temperature. The spread is the range of the methods' logarithms. rev-vdW-DF2 and optB88-vdW are close kin, so their agreement shows little. Gases are ideal, with their translation, rigid rotation, symmetry number and spin. Calculated vibrations are r²SCAN+rVV10's harmonic ones, of the whole molecule and of the surface's light atoms that it engages. A small imaginary one counts as real, and any under 50 cm⁻¹ is raised to that. Estimated vibrations come from a rule of ours, which turns a gas's rigid motions into soft vibrations and is fitted to calculated ones, so their prefactors are only typical ones. On 919 calculated states, most of them outside that fit, it misses the free energy's thermal part by 12% on average (about 13-fold in a rate at 280 °C), and by far more with bulky ligands, so it's shifted to match a like calculated state where there is one. Every site is taken to cover 0.2 nm², to match the calculated one, to ignore its neighbours and to trap each molecule that strikes it while it's empty. Desorption follows from that by detailed balance. “At once” marks a constant over kT/h, about 10¹³ s⁻¹, where this theory fails and no spread is given. A reaction's rate is how fast an unreacted site is converted for good, if that were its only reaction. A product can fall back until its by-product leaves, or until a further step uses it up, which is assumed to take a second. Only the time that a site spends unreacted is counted, so a rate can exceed that step's. The rate includes the wait for a molecule, so it can't exceed the collisions, and methods that all reach that limit may still differ on the barrier. Tunnelling, other conformers and a weakly bound molecule's free gliding are left out, so the spread isn't the whole error. These are single steps on an ideal face, and not rates of growth."}, "known_errors": ["This method's transition states missed our check against measurements: r²SCAN+rVV10 put 18 of 19, mostly of small molecules on silicon and metals, lower against the gas than experiments do, and was off by 0.38 eV on average (76% of their mean size, or 3.7 decades in a rate at 250 °C), and rev-vdW-DF2 by 0.30 eV (59%). A second check judged r²SCAN+rVV10's mean errors by pass marks that we fixed beforehand. Its measurements are mostly of small molecules, and its desorptions mostly of weakly bound ones, near 200 K. The 55 free-energy barriers to desorption from metals were 22% off, mostly too high, which passes, but is no better than guessing one value for all (rev-vdW-DF2 was 30% off, mostly too low, and misses). Without Au and Ag r²SCAN+rVV10's error is 32%, which would miss. The 31 on bare oxides and graphite were 18% off, which passes (rev-vdW-DF2 was 29% off, and misses). The 20 prefactors of desorption were 1.5 decades off, mostly too high, which only just passes, but is no better than guessing one value for all. The 16 free-energy barriers to a first reaction on metals were 26% off, mostly too low, which misses (rev-vdW-DF2 was 26% off, mostly too low, and misses). The 14 free-energy barriers to a layer's decomposition on metals were 51% off, mostly too high, which misses, and is no better than guessing one value for all (rev-vdW-DF2 was 50% off, and misses). The worst was four times too high, in a perfect layer that left its fragments no free site, and 3 more layers gave no value. The 10 chances that a precursor reacts at a collision were 4.2 decades off, too high in 8, which misses, and is no better than guessing one value for all (rev-vdW-DF2 was 4.0 decades off, too high in 8, and misses). About half of those references are our estimates from the dose that saturates a face, whereas the calculation is for its best site. The 12 chances that H₂ or CH₄ reacts at a collision with a metal were 1.6 decades off, too high in 12, which passes (rev-vdW-DF2 was 1.0 decades off, too high in 10, and passes). The 43 full layers' densities were 27% off, which misses. On metals the outcome was right for 42 of 43 molecules that react on heating, and 18 of 27 that leave whole, which misses. Another 5 of its slowest cases hadn't ended. No rate was checked for a precursor of Mo, Ru or Hf, on a native oxide, or for any precursor on a layer.", "The layer is one packing in a small periodic cell, on an ideal slab, and a missing molecule repeats in every cell. A real layer has a range of gaps, and boundaries and dirt, and can spread aside to make room. A co-reactant can also change it, as by hydrolysing a silane's remaining ligands. So these numbers don't say whether a real film grows. No barrier in a layer has been checked against a measurement.", "Forty cases on layers were searched again, from another seed and with twice the effort. In r²SCAN+rVV10, 76 bound states moved by 0.06 eV on average (5% of the binding), and three were lower by 0.2 to 0.9 eV. 126 reactions' tops moved by 0.15 eV (13% of their mean distance from the gas's level): 12 were lower by 0.2 to 1.3 eV, and 14 higher by 0.2 to 1.0. So the fastest rate at 250 °C moved over a hundredfold on 17 of 75 faces. Both searches share their potentials and their rules for sites, and can miss the same path.", "Outside the rates, energies are electronic ones, extrapolated to no smearing, with no zero-point, thermal or entropy terms and no spin–orbit coupling. They hold for this slab and coverage, and the slab's size wasn't varied for this case.", "These are calculated steps on ideal slabs, and no forecast of whether or where a film grows, even where the methods agree. A rule that we built on such steps called 22 of 50 published cases of selective deposition rightly (44%), where always saying “no selectivity” gets 25.", "The Si₃N₄ slab isn't in its lowest form. The values here count from the slab as it was prepared, unless they say otherwise."], "doubts": ["This is one patch of 1.2 nm² of one glass, whose sites differ from each other and from other patches'. Its top has tetrahedra that share an edge, which may be unusually reactive."], "on_the_full_layer": {"the_layer_alone": {"room_above_the_roomiest_site_Å": 2.4, "gap_eV": {"r²SCAN+rVV10": 4.13, "HSE06-D3(BJ)": 5.06}, "band_edges_from_the_vacuum_eV": {"r²SCAN+rVV10": {"highest_filled": -5.87, "lowest_empty": -1.74}, "HSE06-D3(BJ)": {"highest_filled": -6.52, "lowest_empty": -1.46}}, "dipole_e_Å": -0.4}, "binding": {"value": {"quantity": "adsorption energy of the whole precursor, which is negative where it binds", "eV": {"r²SCAN+rVV10": -0.44, "HSE06-D3(BJ)": -0.41, "optB88-vdW": -0.53, "rev-vdW-DF2": -0.32}, "agreement": "The slab's 4 methods with dispersion agree on the sign, and span 0.21 eV, or 48% of r²SCAN+rVV10's value."}, "held_by": "hydrogen bonding of its O to an inhibitor's H", "shortest_distances_Å": {"its O to an inhibitor's H": 2.02}, "height_of_its_Ru_above_the_undisturbed_layer's_highest_heavy_atom_Å": -0.8, "bader_charge_of_the_bound_molecule_e": -0.1}, "reactions": [{"sort": "a reaction in which the face's Si–N bond parts", "equation": "RuO₄ → RuO₄*, with new covalent bonds"}, {"sort": "an attack at a C–H bond of the inhibitor's, whose carbon is bonded to C and Si", "equation": "[C₄H₁₀O₃Si]H* + RuO₄ → [C₄H₁₀O₃Si]ORuO₂(OH)*", "outcome": "DFT converged a saddle, which in the learned potential leads from the whole precursor to the products. On the way in between the inhibitors, the potential found no hump that lay above both its own top of the reaction and a level 1.1 eV under the gas.", "values": [{"quantity": "energy of the saddle, from the layer and the gas apart", "eV": {"r²SCAN+rVV10": 0.43, "HSE06-D3(BJ)": 0.41, "optB88-vdW": 0.41, "rev-vdW-DF2": 0.52}, "agreement": "The slab's 4 methods with dispersion agree on the sign, and span 0.11 eV, or 26% of r²SCAN+rVV10's value."}, {"quantity": "barrier, from the bound precursor to the saddle", "eV": {"r²SCAN+rVV10": 0.88, "HSE06-D3(BJ)": 0.82, "optB88-vdW": 0.94, "rev-vdW-DF2": 0.84}, "agreement": "The slab's 4 methods with dispersion span 0.12 eV, or 14% of r²SCAN+rVV10's value."}, {"quantity": "reaction energy with all the products on the surface, from the layer and the gas apart", "eV": {"r²SCAN+rVV10": -1.3, "HSE06-D3(BJ)": -2.0, "optB88-vdW": -1.12, "rev-vdW-DF2": -0.97}, "agreement": "The slab's 4 methods with dispersion agree on the sign, and span 1.03 eV, or 79% of r²SCAN+rVV10's value."}], "notes": ["In HSE06-D3(BJ) the atoms' moments differ much from r²SCAN+rVV10's in the reaction's top."], "states": [{"state": "the reaction's top", "energy_eV": 0.43, "lengths_Å": {"H125–O171": 1.16, "C117–O172": 2.57, "C117–H125": 1.43}, "height_of_its_Ru_above_the_undisturbed_layer's_highest_heavy_atom_Å": -0.8, "bonded_neighbours_Å": {"C117": "H126 1.10, C116 1.49, Si113 1.85", "H125": "O171 1.16", "O171": "H125 1.16, Ru170 1.77", "O172": "Ru170 1.72"}, "bader_charges_e": {"C117": -0.84, "H125": 0.4, "O171": -0.76, "O172": -0.65}, "gap_eV": {"r²SCAN+rVV10": 0.44, "HSE06-D3(BJ)": 1.43}, "dipole_e_Å": -0.36}, {"state": "the products on the surface", "energy_eV": -1.3, "lengths_Å": {"H125–O171": 0.98, "C117–O172": 1.45, "C117–H125": 2.6}, "height_of_its_Ru_above_the_undisturbed_layer's_highest_heavy_atom_Å": -0.7, "bonded_neighbours_Å": {"C117": "H126 1.10, O172 1.45, C116 1.52, Si113 1.88", "H125": "O171 0.98", "O171": "H125 0.98, Ru170 1.87", "O172": "C117 1.45, Ru170 1.87"}, "bader_charges_e": {"C117": -0.23, "H125": 0.59, "O171": -0.98, "O172": -0.93}, "gap_eV": {"r²SCAN+rVV10": 1.25, "HSE06-D3(BJ)": 2.16}, "dipole_e_Å": -0.61}], "positions_Å": {"the reaction's top": "Si113 0.49 0.78 16.09; C116 0.10 2.69 18.31; C117 -0.50 1.80 17.27; H125 -1.51 0.99 17.86; H126 -1.40 2.24 16.81; Ru170 -1.45 -0.97 19.15; O171 -2.33 0.35 18.37; O172 0.04 -0.34 18.57; O173 -1.53 -0.86 20.83; O174 -1.78 -2.47 18.43"}}], "not_searched": ["The clean face's reaction N–H* + RuO₄ → N–RuO₃(OH)* wasn't searched here."], "rates": {"celsius": [150, 250, 350], "gas_pressure_Pa": 10, "log10_collisions_with_a_site_per_second": [4.3, 4.3, 4.2], "the_whole_molecule": {"vibrations": "estimated", "entropy_of_adsorption_J_per_mol_K_at_250_C_and_1_bar": -141, "desorption": {"log10_prefactor_per_second_at_250_C": 15.4, "arrhenius_activation_energy_eV_at_250_C": {"r²SCAN+rVV10": 0.33, "optB88-vdW": 0.42, "HSE06-D3(BJ)": 0.29}, "log10_rate_constant_per_second": {"r²SCAN+rVV10": [11.5, 12.2, 12.7], "rev-vdW-DF2": [12.9, "at once", "at once"], "optB88-vdW": [10.4, 11.4, 12.0], "HSE06-D3(BJ)": [11.9, 12.6, 13.0], "spread": [2.5, null, null]}}, "log10_share_of_sites_taken_if_it_did_not_react": {"r²SCAN+rVV10": [-7.2, -8.0, -8.5], "rev-vdW-DF2": [-8.6, -9.1, -9.5], "optB88-vdW": [-6.1, -7.1, -7.8], "HSE06-D3(BJ)": [-7.6, -8.3, -8.8], "spread": [2.5, 2.0, 1.7]}}, "reactions": [{"equation": "RuO₄ → RuO₄*, with new covalent bonds"}, {"equation": "[C₄H₁₀O₃Si]H* + RuO₄ → [C₄H₁₀O₃Si]ORuO₂(OH)*, where the inhibitor's group is in square brackets", "vibrations": "calculated and estimated", "over_its_transition_state_from_the_bound_molecule": {"log10_prefactor_per_second_at_250_C": 12.0, "arrhenius_activation_energy_eV_at_250_C": {"r²SCAN+rVV10": 0.74, "rev-vdW-DF2": 0.71, "optB88-vdW": 0.8, "HSE06-D3(BJ)": 0.69}, "log10_rate_constant_per_second": {"r²SCAN+rVV10": [3.1, 4.8, 6.0], "rev-vdW-DF2": [3.5, 5.2, 6.3], "optB88-vdW": [2.4, 4.2, 5.5], "HSE06-D3(BJ)": [3.8, 5.4, 6.5], "spread": [1.4, 1.2, 1.0]}}, "log10_reverse_rate_constant_per_second": {"r²SCAN+rVV10": [-7.3, -3.4, -0.8], "rev-vdW-DF2": [-4.4, -1.1, 1.2], "optB88-vdW": [-4.9, -1.5, 0.9], "HSE06-D3(BJ)": [-15.5, -10.0, -6.3], "spread": [11.1, 8.9, 7.5]}, "log10_chance_that_a_colliding_molecule_reacts_before_it_leaves": {"r²SCAN+rVV10": [-8.3, -7.4, -6.8], "rev-vdW-DF2": [-9.4, -8.3, -8.7], "optB88-vdW": [-8.0, -7.2, -7.5], "HSE06-D3(BJ)": [-8.0, -7.2, -6.6], "spread": [1.4, 1.1, 2.1]}, "log10_rate_per_site_per_second_if_it_were_the_only_reaction": {"r²SCAN+rVV10": [-4.0, -3.2, -2.6], "rev-vdW-DF2": [-5.1, -4.0, -4.5], "optB88-vdW": [-3.7, -2.9, -3.2], "HSE06-D3(BJ)": [-3.7, -2.9, -2.3], "spread": [1.4, 1.1, 2.2]}}]}}, "on_the_layer_with_one_molecule_missing": {"the_layer_alone": {"room_above_the_roomiest_site_Å": 3.6, "gap_eV": {"r²SCAN+rVV10": 4.17, "HSE06-D3(BJ)": 5.08}, "band_edges_from_the_vacuum_eV": {"r²SCAN+rVV10": {"highest_filled": -5.74, "lowest_empty": -1.58}, "HSE06-D3(BJ)": {"highest_filled": -6.39, "lowest_empty": -1.31}}, "dipole_e_Å": -0.31}, "binding": {"value": {"quantity": "adsorption energy of the whole precursor, which is negative where it binds", "eV": {"r²SCAN+rVV10": -0.84, "HSE06-D3(BJ)": -0.81, "optB88-vdW": -0.95, "rev-vdW-DF2": -0.75}, "agreement": "The slab's 4 methods with dispersion agree on the sign, and span 0.20 eV, or 24% of r²SCAN+rVV10's value."}, "held_by": "hydrogen bonding of its O to an inhibitor's H", "shortest_distances_Å": {"its O to an inhibitor's H": 2.26}, "height_of_its_Ru_above_the_undisturbed_layer's_highest_heavy_atom_Å": -3.1, "bader_charge_of_the_bound_molecule_e": -0.1, "notes_on_the_results": {"doubts": ["The search met a form of the layer that lies 0.21 eV below the one that it was given, and its energies count from that."]}}, "reactions": [{"sort": "a reaction in which the face's Si–N bond parts", "equation": "RuO₄ → RuO₄*, with new covalent bonds"}, {"sort": "an attack at a C–H bond of the inhibitor's, whose carbon is bonded to C", "equation": "[C₄H₁₀O₃Si]H* + RuO₄ → [C₄H₁₀O₃Si]ORuO₂(OH)*", "outcome": "DFT converged a saddle, which in the learned potential leads from the whole precursor to the products. On the way in between the inhibitors, the potential found no hump that lay above both its own top of the reaction and a level 1.1 eV under the gas.", "values": [{"quantity": "energy of the saddle, from the layer and the gas apart", "eV": {"r²SCAN+rVV10": 0.5, "HSE06-D3(BJ)": 0.45, "optB88-vdW": 0.42, "rev-vdW-DF2": 0.52}, "agreement": "The slab's 4 methods with dispersion agree on the sign, and span 0.10 eV, or 20% of r²SCAN+rVV10's value."}, {"quantity": "barrier, from the bound precursor to the saddle", "eV": {"r²SCAN+rVV10": 1.34, "HSE06-D3(BJ)": 1.27, "optB88-vdW": 1.37, "rev-vdW-DF2": 1.27}, "agreement": "The slab's 4 methods with dispersion span 0.10 eV, or 7% of r²SCAN+rVV10's value."}, {"quantity": "reaction energy with all the products on the surface, from the layer and the gas apart", "eV": {"r²SCAN+rVV10": -1.1, "HSE06-D3(BJ)": -1.82, "optB88-vdW": -0.93, "rev-vdW-DF2": -0.8}, "agreement": "The slab's 4 methods with dispersion agree on the sign, and span 1.02 eV, or 93% of r²SCAN+rVV10's value."}], "states": [{"state": "the reaction's top", "energy_eV": 0.5, "lengths_Å": {"H125–O155": 1.16, "C118–O156": 2.66, "C118–H125": 1.41}, "height_of_its_Ru_above_the_undisturbed_layer's_highest_heavy_atom_Å": -1.8, "bonded_neighbours_Å": {"C118": "H124 1.08, C117 1.49, C119 1.50", "H125": "O155 1.16", "O155": "H125 1.16, Ru154 1.77", "O156": "Ru154 1.74"}, "bader_charges_e": {"C118": -0.07, "H125": 0.37, "O155": -0.77, "O156": -0.73}, "gap_eV": {"r²SCAN+rVV10": 0.02, "HSE06-D3(BJ)": 0.48}, "dipole_e_Å": 0.13}, {"state": "the products on the surface", "energy_eV": -1.1, "lengths_Å": {"H125–O155": 0.97, "C118–O156": 1.45, "C118–H125": 2.49}, "height_of_its_Ru_above_the_undisturbed_layer's_highest_heavy_atom_Å": -1.7, "bonded_neighbours_Å": {"C118": "H124 1.10, O156 1.45, C117 1.52, C119 1.54", "H125": "O155 0.97", "O155": "H125 0.97, Ru154 1.87", "O156": "C118 1.45, Ru154 1.88"}, "bader_charges_e": {"C118": 0.46, "H125": 0.57, "O155": -0.96, "O156": -0.95}, "gap_eV": {"r²SCAN+rVV10": 0.03, "HSE06-D3(BJ)": 0.76}, "dipole_e_Å": 0.19}], "positions_Å": {"the reaction's top": "C117 -0.85 3.82 20.57; C118 -0.86 3.64 19.09; C119 -0.48 2.31 18.51; H124 -0.49 4.48 18.52; H125 -2.25 3.48 18.86; Ru154 -4.11 4.70 18.14; O155 -3.37 3.21 18.75; O156 -2.55 5.48 18.18; O157 -4.65 4.56 16.54; O158 -5.14 5.39 19.29"}, "notes_on_the_results": {"doubts": ["The search met a form of the layer that lies 0.21 eV below the one that it was given, and its energies count from that."]}}], "not_searched": ["The clean face's reaction N–H* + RuO₄ → N–RuO₃(OH)* wasn't searched here."], "rates": {"celsius": [150, 250, 350], "gas_pressure_Pa": 10, "log10_collisions_with_a_site_per_second": [4.3, 4.3, 4.2], "the_whole_molecule": {"vibrations": "estimated", "entropy_of_adsorption_J_per_mol_K_at_250_C_and_1_bar": -141, "desorption": {"log10_prefactor_per_second_at_250_C": 15.4, "arrhenius_activation_energy_eV_at_250_C": {"r²SCAN+rVV10": 0.72, "rev-vdW-DF2": 0.63, "optB88-vdW": 0.84, "HSE06-D3(BJ)": 0.7}, "log10_rate_constant_per_second": {"r²SCAN+rVV10": [6.8, 8.4, 9.5], "rev-vdW-DF2": [7.8, 9.3, 10.3], "optB88-vdW": [5.4, 7.3, 8.6], "HSE06-D3(BJ)": [7.1, 8.7, 9.7], "spread": [2.4, 2.0, 1.7]}}, "log10_share_of_sites_taken_if_it_did_not_react": {"r²SCAN+rVV10": [-2.5, -4.2, -5.3], "rev-vdW-DF2": [-3.5, -5.1, -6.1], "optB88-vdW": [-1.1, -3.1, -4.4], "HSE06-D3(BJ)": [-2.8, -4.4, -5.5], "spread": [2.4, 2.0, 1.7]}}, "reactions": [{"equation": "RuO₄ → RuO₄*, with new covalent bonds"}, {"equation": "[C₄H₁₀O₃Si]H* + RuO₄ → [C₄H₁₀O₃Si]ORuO₂(OH)*, where the inhibitor's group is in square brackets", "vibrations": "calculated and estimated", "over_its_transition_state_from_the_bound_molecule": {"log10_prefactor_per_second_at_250_C": 12.6, "arrhenius_activation_energy_eV_at_250_C": {"r²SCAN+rVV10": 1.2, "rev-vdW-DF2": 1.13, "optB88-vdW": 1.23, "HSE06-D3(BJ)": 1.13}, "log10_rate_constant_per_second": {"r²SCAN+rVV10": [-1.7, 1.1, 2.9], "rev-vdW-DF2": [-0.8, 1.7, 3.5], "optB88-vdW": [-2.0, 0.8, 2.7], "HSE06-D3(BJ)": [-0.8, 1.7, 3.5], "spread": [1.2, 0.9, 0.8]}}, "log10_reverse_rate_constant_per_second": {"r²SCAN+rVV10": [-5.8, -2.2, 0.3], "rev-vdW-DF2": [-2.5, 0.5, 2.5], "optB88-vdW": [-2.8, 0.3, 2.3], "HSE06-D3(BJ)": [-13.8, -8.6, -5.1], "spread": [11.3, 9.1, 7.6]}, "log10_chance_that_a_colliding_molecule_reacts_before_it_leaves": {"r²SCAN+rVV10": [-8.4, -7.4, -7.1], "rev-vdW-DF2": [-8.7, -8.2, -9.3], "optB88-vdW": [-7.4, -7.0, -8.3], "HSE06-D3(BJ)": [-7.9, -6.9, -6.2], "spread": [1.3, 1.3, 3.1]}, "log10_rate_per_site_per_second_if_it_were_the_only_reaction": {"r²SCAN+rVV10": [-4.1, -3.1, -2.9], "rev-vdW-DF2": [-4.4, -4.0, -5.1], "optB88-vdW": [-3.2, -2.8, -4.1], "HSE06-D3(BJ)": [-3.6, -2.7, -2.0], "spread": [1.2, 1.3, 3.1]}}]}}, "run_times": ["annealing of the layer with the learned potential PET-MAD and D3(BJ), 2 runs (153 to 169 atoms): 1,053 to 1,084 s each on 16 vCPUs (AMD EPYC, Intel Xeon).", "search for the precursor's poses on the layer with the learned potential PET-MAD and D3(BJ), 2 runs (158 to 174 atoms): 1,087 to 1,199 s each on 16 vCPUs (AMD EPYC).", "search for the precursor's reaction in the layer with the learned potential PET-MAD and D3(BJ), 4 runs (158 to 174 atoms): 2,478 to 3,323 s each on 16 vCPUs (AMD EPYC, Intel Xeon).", "r²SCAN+rVV10 relaxation of a molecule in the DFT code, with the learned potential PET-MAD choosing the steps (5 atoms): 27 s on 8 vCPUs (AMD EPYC).", "r²SCAN+rVV10 single point of a molecule in the DFT code, with a search for lower electronic states (5 atoms): 35 s on 8 vCPUs (AMD EPYC).", "r²SCAN+rVV10 relaxation, with the learned potential PET-MAD choosing the steps, 15 runs (153 to 174 atoms): 20 to 481 s each on 16 vCPUs (AMD EPYC, Intel Xeon).", "anneals by molecular dynamics, and relaxations with a learned potential, and not DFT, 5 runs (158 to 174 atoms): 134 to 256 s each on one shared H100.", "r²SCAN+rVV10 single point, with a search for lower electronic states, 10 runs (153 to 174 atoms): 46 to 520 s each on 16 vCPUs (AMD EPYC, Intel Xeon).", "r²SCAN+rVV10 held relaxation, with the learned potential PET-MAD choosing the steps, 2 runs (158 to 174 atoms): 159 to 295 s each on 16 vCPUs (Intel Xeon).", "r²SCAN+rVV10 search for a saddle in the DFT code, with the learned potential PET-MAD choosing the steps, 2 runs (158 to 174 atoms): 132 to 285 s each on 16 vCPUs (Intel Xeon).", "rev-vdW-DF2 single point, with a search for lower electronic states, 2 runs (153 to 169 atoms): 78 to 128 s each on 16 vCPUs (Intel Xeon).", "optB88-vdW single point, with a search for lower electronic states, 2 runs (153 to 169 atoms): 55 to 95 s each on 16 vCPUs (Intel Xeon).", "HSE06-D3(BJ) single point, with a search for lower electronic states, 2 runs (153 to 169 atoms): 152 to 403 s each on 16 vCPUs (AMD EPYC, Intel Xeon).", "rev-vdW-DF2 single point of a molecule in the DFT code, with a search for lower electronic states (5 atoms): 14 s on 8 vCPUs (AMD EPYC).", "optB88-vdW single point of a molecule in the DFT code, with a search for lower electronic states (5 atoms): 13 s on 8 vCPUs (AMD EPYC).", "HSE06-D3(BJ) single point of a molecule in the DFT code, with a search for lower electronic states (5 atoms): 16 s on 8 vCPUs (AMD EPYC).", "rev-vdW-DF2 single points on 4 structures in the DFT code, with a search for lower electronic states, 2 runs (158 to 174 atoms): 382 to 396 s each on 16 vCPUs (AMD EPYC, Intel Xeon).", "optB88-vdW single points on 4 structures in the DFT code, with a search for lower electronic states, 2 runs (158 to 174 atoms): 451 to 533 s each on 16 vCPUs (AMD EPYC, Intel Xeon).", "HSE06-D3(BJ) single points on 4 structures in the DFT code, with a search for lower electronic states, 2 runs (158 to 174 atoms): 1,920 to 2,056 s each on 16 vCPUs (Intel Xeon).", "r²SCAN+rVV10 force constants by finite differences in the DFT code, 4 runs (153 to 174 atoms): 208 to 1,917 s each on 16 vCPUs (AMD EPYC, Intel Xeon).", "r²SCAN+rVV10 force constants by finite differences in the DFT code (5 atoms): 96 s on 8 vCPUs (AMD EPYC)."]}